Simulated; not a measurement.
{"formula": "Hg2Sb3I", "space_group": "C2/c", "property": "Bader charges", "method": {"name": "r²SCAN+rVV10, with Bader's analysis of the density", "program": "our DFT code", "known_error": "In our tests on over 100 crystals, our DFT code's and VASP's mean charges of an element differed by 0.01 e in the median, and by about 0.3 e at most, in perchlorates, where our DFT code's match a calculation with all the electrons."}, "notes": ["Sites are numbered by element in the order of the structure's list, and are given only where an element's atoms differ by 0.05 e or more.", "A Bader charge is not an oxidation state: in a salt it's usually smaller, and in an alloy it also counts how the atoms share the space.", "Our own script averages the atoms' charges, and gives any maximum of the density on a bond between two like atoms of a non-metal or metalloid to those atoms.", "The values leave out spin–orbit coupling.", "The remaining notes are on the crystal's structure and ground state.", "Without spin–orbit coupling, a narrow gap in r²SCAN+rVV10 of a compound of Sb, Te, Hg or Tl can be too wide as well as too narrow."], "values": {"mean_charges_e": {"Hg": 0.03, "Sb": 0.15, "I": -0.52}, "charges_of_unlike_sites_e": {"Sb1": 0.12, "Sb2": 0.17}, "mean_basin_volumes_Å3": {"Hg": 28.6, "Sb": 31.5, "I": 43.5}}, "structure": {"cell": {"a": 8.589, "b": 10.295, "c": 8.973, "beta": 100.46}, "sites": [["Hg", "8f", 0.2243, 0.1316, 0.1523], ["Sb", "4e", 0, 0.2837, 0.25], ["Sb", "8f", 0.1473, 0.4402, 0.4949], ["I", "4e", 0, 0.8506, 0.25]], "relaxed_in": "r²SCAN+rVV10", "starting_structure": "a calculated one, made by putting other elements into a structure from the Materials Project or the Crystallography Open Database and relaxing it with the learned potential PET-OMat"}, "ground_state": {"method": "r²SCAN+rVV10", "program": "our DFT code", "energy_above_hull_meV_per_atom": 0, "magnetic_order": "none"}, "run_times": {"this_property": ["Our DFT code, r²SCAN+rVV10 single point with Bader charges (12 atoms, 120 k-points): 23 s on 16 vCPUs (Intel Xeon)."]}}